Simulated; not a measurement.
{"molecule": "RuH2(PF3)2", "what": "The cross section and rate for the ionisation of dihydridobis(trifluorophosphine)ruthenium by electrons, with its polarisability, in the gas", "formula": "H2F6P2Ru", "ligands": {"PF3": "trifluorophosphine"}, "about": "Each species is calculated as one molecule in vacuum, in its lowest form found. Molecules are chosen to fill series, and some have never been made.", "series": ["The ions of RuHₙ(PF3)2, in the gas", "The ions of RuH2(PF3)ₙ, in the gas"], "method": {"structure": "The lowest form found of the neutral, a singlet, from starts that the learned potential OrbMol-v2 proposed. It was relaxed in ωB97X-D3(BJ), in PySCF.", "cross_section": "The binary-encounter-Bethe (BEB) model of Kim and Rudd (Phys. Rev. A 50, 3954), a formula with no fitted constant, on the binding and kinetic energies of Hartree–Fock orbitals from PySCF 2.15.1. Those are in def2-TZVP. The level with the largest share (100%) of the orbital that ωB97X-D3(BJ)'s ion lacks is moved to ωB97M-V's vertical ionisation energy, as is any that lies above that, and the others keep Hartree–Fock's energies, which are often too deep. The rates depend strongly on those levels, so they're rougher than the peak. It's the total over all the ions that a collision gives, but leaves out excitation followed by autoionisation. Orbitals of like energies are listed together. Atoms beyond Ne have that basis uncontracted, and SBKJC core potentials, after Huo and Kim (Chem. Phys. Lett. 319, 576). Ionisation from those cores is left out.", "on_G₀W₀'s_levels": "The same sum, on ωB97X-D3(BJ)'s orbitals in that basis, with their binding energies from PySCF's G₀W₀ (density-fitted, by analytic continuation), and with no level moved. Each estimates a band of the photoelectron spectrum, without spin–orbit coupling, though beyond about 20 eV a real band often breaks up into satellites. Levels that DFT puts deeper than 40 eV only keep DFT's energies, and are marked so. A level's make-up is Löwdin's, in the free atoms' orbitals.", "dipole_and_polarisability": "ωB97M-V without its VV10 term, in PySCF, with all electrons in x2c-TZVPPall and diffuse functions. The polarisability is the electronic part alone, from the dipole in small static fields."}, "checks_against_measurements": ["On 1 measured peak cross section of a transition metal's compound, BEB on Hartree–Fock's levels is off by 0.30 Å² (2.0%), but that is too few to judge. BEB on G₀W₀'s levels is off by 9.7%.", "The rates, and the cross sections away from the peak, aren't checked.", "On 23 measured first photoelectron bands of transition metals' compounds (mostly closed shells), G₀W₀ is off by a mean of 0.25 eV (2.6%) and at most 0.7 eV, which passes the limit of 5% that was set beforehand. Their deeper levels aren't checked.", "On 16 measured polarisabilities (of hydrides, halides, three metallocenes and OsO4), ωB97M-V is off by a mean of 0.31 Å³ (3.6%), which passes the limit of 6% that was set beforehand, as do its trends. It had no case like this one, so this counts as unchecked."], "vertical_ionisation_energy_eV": {"ωB97M-V": 8.98, "PBE0-D3(BJ)": 8.95, "r²SCAN-D4": 8.94, "B2GP-PLYP-D3(BJ)": 9.15}, "Hartree–Fock_orbitals_[binding_eV,kinetic_eV,electrons]": [[10.8, 54.6, 2], [11.4, 66.2, 2, "moved to the ionisation energy"], [11.6, 60.4, 2], [12.6, 29.0, 2], [12.9, 33.6, 2], [13.9, 51.0, 2], [15.8, 49.1, 2], [18.3, 90.9, 4], [18.7, 88.4, 8], [19.9, 81.7, 8], [21.2, 67.6, 4], [21.8, 75.0, 8], [25.3, 63.0, 4], [44.7, 104.7, 8], [46.2, 92.6, 4], [60.1, 59.4, 6], [87.5, 37.0, 2], [716.9, 1013.4, 12]], "BEB_cross_section_Å²": {"10 eV": 0.105, "12 eV": 0.439, "15 eV": 1.54, "20 eV": 3.69, "30 eV": 8.44, "50 eV": 13.4, "70 eV": 15.3, "100 eV": 15.9, "200 eV": 14.1, "500 eV": 9.1, "1000 eV": 5.74}, "its_peak": {"eV": 101, "Å²": 15.9}, "BEB_rate_coefficient_for_Maxwellian_electrons_m³_per_s": {"kT = 2 eV": {"value": 2.7e-16, "with_the_methods'_highest_and_lowest_ionisation_energies": [2.5e-16, 2.7e-16]}, "kT = 3 eV": {"value": 2.2e-15, "with_the_methods'_highest_and_lowest_ionisation_energies": [2.1e-15, 2.2e-15]}, "kT = 5 eV": {"value": 1.5e-14, "with_the_methods'_highest_and_lowest_ionisation_energies": [1.4e-14, 1.5e-14]}, "kT = 10 eV": {"value": 8.5e-14, "with_the_methods'_highest_and_lowest_ionisation_energies": [8.4e-14, 8.5e-14]}}, "on_G₀W₀'s_levels": {"G₀W₀_levels_[binding_eV,kinetic_eV,electrons,make-up]": [[9.0, 64.2, 2, "99% Ru 4d"], [9.2, 56.0, 2, "66% Ru 4d"], [9.7, 59.7, 2, "88% Ru 4d"], [12.0, 32.8, 2, "53% H 1s, 29% Ru 4d"], [12.3, 39.3, 2, "48% Ru 4d, 45% H 1s"], [12.4, 56.8, 2, "32% F 2p, 23% P 3s"], [14.2, 60.1, 2, "46% F 2p, 22% Ru 4d"], [15.8, 93.0, 4, "100% F 2p"], [16.2, 88.3, 8, "96% F 2p"], [17.3, 81.8, 8, "98% F 2p"], [18.6, 62.1, 4, "73% F 2p"], [19.4, 75.6, 8, "82% F 2p"], [22.5, 62.9, 4, "57% F 2p, 24% P 3s"], [38.2, 105.4, 8, "88% F 2s"], [39.7, 90.1, 4, "74% F 2s"], [53.0, 59.8, 6, "99% Ru 4p", "DFT's"], [76.4, 37.3, 2, "95% Ru 4s", "DFT's"], [675.0, 1012.8, 12, "100% F 1s", "DFT's"]], "BEB_cross_section_Å²": {"10 eV": 0.211, "12 eV": 0.847, "15 eV": 2.34, "20 eV": 5.4, "30 eV": 11.1, "50 eV": 16.5, "70 eV": 18.5, "100 eV": 19.1, "200 eV": 16.6, "500 eV": 10.6, "1000 eV": 6.62}, "its_peak": {"eV": 96, "Å²": 19.1}, "BEB_rate_coefficient_for_Maxwellian_electrons_m³_per_s": {"kT = 2 eV": 4.5e-16, "kT = 3 eV": 3.4e-15, "kT = 5 eV": 2.1e-14, "kT = 10 eV": 1.1e-13}, "agreement": "Its first level, at 9.00 eV, is within 1% of ωB97M-V's vertical ionisation energy without its spin–orbit shift. Its peak is 20% above that on Hartree–Fock's levels, and its rate at kT = 3 eV is 56% above theirs."}, "in_ωB97M-V": {"dipole_moment_D": 2.25, "mean_polarisability_Å³": 13.1}, "atoms_in_ωB97X-D3(BJ)_Å": "Ru 0.000 0.000 0.000; H 1.436 0.428 0.417; H -0.170 1.260 -0.896; F 0.396 -0.999 -3.123; P 1.112 -0.654 -1.770; F 2.111 0.401 -2.332; F 2.100 -1.872 -1.727; F -0.212 1.222 3.059; P -0.485 1.484 1.536; F 0.305 2.821 1.414; F -1.921 2.102 1.673", "run_times": ["ωB97X-D3(BJ) relaxations of a neutral species, with its vibrations, and its single points in four functionals and with spin–orbit coupling, and its ions at that structure, its Hartree–Fock orbitals and its dipole in small fields, in PySCF (11 atoms): 2,493 s on 8 vCPUs (AMD EPYC).", "ωB97X-D3(BJ) single points of a neutral and its cation, with the neutral's Hartree–Fock orbitals and G0W0 levels, in PySCF (11 atoms): 264 s on 8 vCPUs (AMD EPYC)."]}